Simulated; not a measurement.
{"formula": "Rh2ZnGa", "space_group": "Pmma", "property": "orbital make-up of the electronic states", "method": {"name": "r²SCAN, with Löwdin's projections of the states", "program": "our DFT code", "known_error": "In our tests on 61 crystals, our DFT code and VASP agreed within 0.05 eV on a centre and 1 point on a share nine times in ten, but another choice of orbitals often changes a share by 10 to 60% of itself, and typically moves a centre by 0.1 eV, or by 0.3 for an early metal's d and 0.7 for a metal's p."}, "notes": ["Our DFT code projects the states on free atoms' orbitals, made orthogonal by Löwdin's method, and our own script averages over energy, so counts and shares are approximate.", "A shell's centre is the mean energy of the middle 80% of its filled states, over all its element's atoms, and its marks are the means around their 10% and 90% points. Its count includes its share of the bonds, so a formally empty shell has one too.", "In our tests against measurement (in arXiv:1505.05245 and arXiv:2007.11150), r²SCAN put the d states of Zn and Cd 1.6 to 3.2 eV too high.", "Energies are from the Fermi level, and states are counted down to −12 eV, or −17 for Zn 3d, Ga 4s and Ga 4p. A shell may have gaps between its marks, so its centre is a mean and needn't be a level. Weight in a distant band can pull a mark far out, and the centre too.", "Densities of states are of both spins, and are converged to about 5%, except beside narrow peaks and in dips. Those at the Fermi level are averaged over about 0.1 eV, so beside a steep edge they take in its tail.", "The rest of the states lies in shells that aren't named, such as most elements' outer s, or in no orbital, as between the atoms. Most metals' empty p shells aren't projected on, so their neighbours' counts and shares take in part of that weight."], "values": {"filled_shells": {"Rh 4d": {"electrons_per_atom": 8.6, "centre_eV": -2.41, "lower_mark_eV": -5.1, "upper_mark_eV": -0.9}, "Zn 3d": {"electrons_per_atom": 10.0, "centre_eV": -6.97, "lower_mark_eV": -7.3, "upper_mark_eV": -6.0}, "Ga 4s": {"electrons_per_atom": 1.0, "centre_eV": -7.57, "lower_mark_eV": -9.6, "upper_mark_eV": -3.9}, "Ga 4p": {"electrons_per_atom": 2.2, "centre_eV": -4.21, "lower_mark_eV": -7.9, "upper_mark_eV": -1.3}}, "states_at_the_fermi_level_per_eV_per_atom": 0.28, "mean_states_per_eV_per_atom_in_ranges_from_the_fermi_level": {"−1.5 to 0 eV": 0.96, "−0.3 to 0 eV": 0.31, "0 to 0.3 eV": 0.26, "0 to 1.5 eV": 0.28}, "shares_at_the_fermi_level_percent": {"Rh 4d": 75, "Ga 4p": 10, "Ga 4s": 1, "Zn 3d": 1, "the rest": 12}, "states_at_the_fermi_level_per_eV_per_atom_of_its_element": {"Rh 4d": 0.43, "Zn 3d": 0.015, "Ga 4s": 0.016, "Ga 4p": 0.12}}, "structure": {"cell": {"a": 4.235, "b": 2.99, "c": 8.449}, "sites": [["Rh", "2e", 0.25, 0, 0.1197], ["Rh", "2e", 0.25, 0, 0.6302], ["Zn", "2f", 0.25, 0.5, 0.3792], ["Ga", "2f", 0.25, 0.5, 0.8705]], "relaxed_in": "r²SCAN", "starting_structure": "a calculated one from the Alexandria database"}, "ground_state": {"method": "r²SCAN", "program": "our DFT code", "energy_above_hull_meV_per_atom": 16, "magnetic_order": "none"}, "notes_on_the_results": {"notes": ["Within 1.5 eV of the Fermi level the density of states, per eV and atom and averaged over about 0.1 eV, is highest (1.68) at −1.25 eV. It stays above half of that from −2.58 to −0.68 eV, which reaches beyond those 1.5 eV. Within 1.5 eV of the Fermi level it is lowest (0.14) at +0.50 eV.", "The remaining notes are on the crystal's structure and ground state.", "The crystal lies 16 meV per atom above another structure of this formula, one from the Materials Project in space group Fm-3m."]}, "run_times": {"this_property": ["Our DFT code, r²SCAN single point with density of states (8 atoms, 540 k-points, 2,816-point k-mesh for the density of states): 20 s on 16 vCPUs (Intel Xeon)."]}}